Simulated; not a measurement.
{"formula": "C5H5BF4KNO", "space_group": "Pbcm", "property": "relaxed structure and formation energy", "method": {"name": "r²SCAN+rVV10", "program": "dft", "known_error": "On molecular and organic crystals with hydrogen in our tests, none with a Hubbard U, it put 14 formation energies 0.1 eV per atom below their measured enthalpies, and made volumes 5% too small, on average. Its competing phases and elements may have used any of our builds. Put on one zero, their energies agreed within 0.13 meV per atom in nine of ten, but about one magnetic run in fifty ended in another state."}, "notes": ["The hull is built from a list of measured and predicted phases of these elements, in the same method. Most of those were relaxed by a learned potential and then loosely by DFT, which in a few left the potential's cell as it was.", "The formation energy leaves out zero-point energy, which matters with so much hydrogen.", "An organic compound can lie far above the hull and still keep, since its bonds change only over high barriers.", "The groups are judged by their atoms' distances, and leave out bonds to metals.", "A label such as C1 counts that element's sites, in the structure's order.", "Our list of phases has no other structure of this formula, so none was compared.", "The gap in r²SCAN+rVV10 is typically 20 to 30% too narrow, by our tests."], "values": {"formation_energy_eV_per_atom": -1.109, "energy_above_hull_meV_per_atom": 268, "cohesive_energy_eV_per_atom": 4.92, "band_gap_eV": 4.17, "gap_is_direct": false, "least_direct_gap_eV": 4.2, "density_g_per_cm3": 1.84, "volume_Å3_per_atom": 11.08, "magnetic_order": "none", "covalent_groups_of_non_metals_per_formula_unit": {"C5H3BF4N": 1, "H2O": 1}, "dimensions_of_bonding": 3, "is_polar": false, "nearest_neighbours_Å": {"O–H": 0.98, "C–H": 1.08, "C–N": 1.34, "C–F": 1.35, "C–C": 1.38, "B–F": 1.4, "K–F": 2.58}, "neighbours": {"K": "6 F at 2.58 to 2.83 Å and 2 O at 2.73 Å", "B": "3 F (1 at 1.40 and 2 at 1.42 Å) and 1 C at 1.61 Å", "C1 and C5": "1 H at 1.08 to 1.09 Å, 1 N at 1.34 Å and 1 C at 1.38 to 1.39 Å (N–C–C 120 to 125°)", "C2": "2 C at 1.39 Å (116° apart) and 1 B at 1.61 Å", "C3": "1 H at 1.09 Å and 2 C at 1.38 and 1.39 Å (C–C–C 118°)", "C4": "1 F at 1.35 Å and 2 C at 1.38 Å", "O": "2 H at 0.98 Å (107° apart) and 2 K at 2.73 Å (K–O–K 88°)", "N": "2 C at 1.34 Å (119° apart)", "H1, H2 and H3": "1 C at 1.08 to 1.09 Å", "H4": "1 O at 0.98 Å, facing 1 N at 1.91 Å (O–H···N 172°)", "F1": "1 B at 1.40 Å and 1 K at 2.62 Å", "F2": "1 C at 1.35 Å and 1 K at 2.83 Å", "F3": "1 B at 1.42 Å and 2 K at 2.58 and 2.82 Å"}, "shortest_distances_of_other_pairs_Å": {"K–K": 3.8}, "lowest_mixture_of_other_formulas": [{"formula": "NH4F", "space_group": "P-43m", "share_of_atoms": 0.333, "formation_energy_eV_per_atom": -0.962, "structure_is_from": "our own calculations"}, {"formula": "C", "share_of_atoms": 0.278}, {"formula": "KBF4", "space_group": "Pnma", "share_of_atoms": 0.167, "formation_energy_eV_per_atom": -3.286, "structure_is_from": "the Materials Project"}, {"formula": "KBOF2", "space_group": "P2_1/c", "share_of_atoms": 0.139, "formation_energy_eV_per_atom": -3.027, "structure_is_from": "the Materials Project"}, {"formula": "H2O", "space_group": "R-3", "share_of_atoms": 0.083, "formation_energy_eV_per_atom": -1.067, "structure_is_from": "the Materials Project"}], "energy_above_that_mixture_meV_per_atom": 268}, "measured": ["Measured at 98 K: a = 8.556 Å, b = 13.869 Å and c = 6.983 Å (Jin et al., Journal of the American Chemical Society, 2020; COD 4133933). The relaxed volume is 3.7% smaller. In the measured cell, the relaxed fractional coordinates put every atom but H within 0.09 Å of its measured place, and every H within 0.20 Å. A measured place of H is often rough, above all where it was found with X-rays, which hardly see H and put it too near the atom that it is bonded to.", "Measured: volume 11.51 Å³/atom (98 K, diffraction)."], "structure": {"cell": {"a": 8.5, "b": 13.686, "c": 6.859}, "sites": [["K", "4d", 0.027, 0.19, 0.25], ["B", "4d", 0.1729, 0.425, 0.25], ["C", "4d", 0.3165, 0.9701, 0.25], ["C", "4d", 0.3592, 0.4469, 0.25], ["C", "4d", 0.4231, 0.5408, 0.25], ["C", "4d", 0.4152, 0.0502, 0.25], ["C", "4d", 0.4662, 0.3697, 0.25], ["O", "4c", 0.7963, 0.25, 0], ["N", "4d", 0.3771, 0.8799, 0.25], ["H", "4d", 0.1893, 0.978, 0.25], ["H", "4d", 0.3487, 0.6053, 0.25], ["H", "4d", 0.4243, 0.2948, 0.25], ["H", "8e", 0.2717, 0.7096, 0.5818], ["F", "4d", 0.0836, 0.5112, 0.25], ["F", "4d", 0.3503, 0.1403, 0.25], ["F", "8e", 0.1297, 0.1323, 0.5851]], "relaxed_in": "r²SCAN+rVV10", "before_relaxation": {"source": "a measured one from the Crystallography Open Database", "space_group": "Pbcm", "cell": {"a": 8.556, "b": 13.869, "c": 6.983}, "sites": [["K", "4d", 0.0288, 0.1841, 0.25], ["B", "4d", 0.171, 0.421, 0.25], ["C", "4d", 0.3217, 0.969, 0.25], ["C", "4d", 0.3567, 0.4434, 0.25], ["C", "4d", 0.4189, 0.5366, 0.25], ["C", "4d", 0.4212, 0.0468, 0.25], ["C", "4d", 0.465, 0.3683, 0.25], ["O", "4c", 0.8007, 0.25, 0], ["N", "4d", 0.3796, 0.879, 0.25], ["H", "4d", 0.2118, 0.979, 0.25], ["H", "4d", 0.3525, 0.5915, 0.25], ["H", "4d", 0.4252, 0.3044, 0.25], ["H", "8e", 0.2546, 0.7144, 0.567], ["F", "4d", 0.0828, 0.5056, 0.25], ["F", "4d", 0.3573, 0.1368, 0.25], ["F", "8e", 0.1288, 0.1352, 0.5893]]}}, "notes_on_the_results": {"notes": ["DFT reaches this structure both by itself and after a learned potential has taken the relaxation's first steps. No distortion of lower symmetry was looked for, except any that an order of spins or orbitals brings, so the crystal may be unstable against one.", "The formation energy is relative to bcc K, α-rhombohedral B, graphite, O₂ molecules, N₂ molecules, H₂ molecules and F₂ molecules.", "The NH₄F in the mixture lies 11 meV per atom below a measured form, which is in space group P6_3mc (COD 2107259).", "The relaxed crystal is itself among the listed phases, and the Materials Project or the COD lists a sample in its space group.", "No moments survive from a start with parallel spins.", "The band gap is indirect, from Γ to a point near k = (0.5, 0, 0.33). The least direct gap lies at the zone-boundary point k = (0.5, 0, 0). Here k is in the reciprocal axes of the conventional cell."]}, "run_times": {"relaxation_and_ground_state": ["The learned potential PET-MAD, first guess at the structure, which DFT may not use (72 atoms): 35 s on 4 vCPUs (AMD EPYC).", "r²SCAN+rVV10 single point, 3 runs (72 atoms): from 20 s (12 k-points, spin-polarised) to 23 s (48 k-points) on 16 vCPUs (AMD EPYC), summing to 65 s.", "r²SCAN+rVV10 relaxation, 2 runs (72 atoms, 9 steps): 28 s (8 k-points) and 31 s (12 k-points) on 16 vCPUs (AMD EPYC).", "r²SCAN+rVV10 single point with band energies, 2 runs (72 atoms, 18 k-points): 32 s (bands at 44 k-points) and 53 s (bands at 73 k-points) on 16 vCPUs (AMD EPYC).", "Together these used 58 vCPU-minutes."]}}